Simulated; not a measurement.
{"formula": "BaCu6Te6Se", "space_group": "P2", "property": "relaxed structure and formation energy", "method": {"name": "r²SCAN", "program": "dft", "known_error": "On compounds other than oxides and halides in our tests, it missed measured formation enthalpies by 0.06 eV per atom and volumes by 1.6% on average. Its competing phases and elements may have used any of our builds. Put on one zero, their energies agreed within 0.13 meV per atom in nine of ten, but about one magnetic run in fifty ended in another state."}, "notes": ["A learned potential took the relaxation's first steps, and DFT finished it. No distortion of lower symmetry was looked for, except any that an order of spins or orbitals brings, so the crystal may be unstable against one.", "The values with spin–orbit coupling rest on a further run, with no atom moved. All the others leave it out.", "The hull is built from a list of measured and predicted phases of these elements, in the same method. Most of those were relaxed by a learned potential and then loosely by DFT, which in a few left the potential's cell as it was.", "In our tests the cohesive energies of 22 transition metals missed by 0.4 eV per atom on average, and a compound carries its elements' errors in proportion.", "A label such as Cu1 counts that element's sites, in the structure's order.", "The formation energy is relative to bcc Ba, fcc Cu, trigonal Te and trigonal Se.", "Our list of phases has no other structure of this formula, so none was compared.", "The relaxed crystal is itself among the listed phases, one from the Materials Project.", "r²SCAN puts Cu's and Ag's filled d levels too high, so such a compound's gap is typically 0.6 to 1.1 eV too narrow, and can close."], "caution": "Some of these results are doubtful; see the notes after them.", "values": {"formation_energy_eV_per_atom": -0.38, "energy_above_hull_meV_per_atom": 39, "cohesive_energy_eV_per_atom": 3.35, "band_gap_eV": 0.0, "states_at_fermi_level_per_eV_per_atom": 0.03, "unenhanced_sommerfeld_coefficient_mJ_per_K2_per_mol_of_atoms": 0.06, "density_g_per_cm3": 6.64, "volume_Å3_per_atom": 24.36, "magnetic_order": "none", "formation_energy_with_spin_orbit_eV_per_atom": -0.374, "band_gap_with_spin_orbit_eV": 0.0, "states_at_fermi_level_with_spin_orbit_per_eV_per_atom": 0.03, "dimensions_of_bonding": 3, "is_polar": true, "nearest_neighbours_Å": {"Cu–Se": 2.38, "Cu–Te": 2.56, "Ba–Cu": 3.6}, "neighbours": {"Ba": "6 Cu (2 at 3.60, 2 at 3.66 and 2 at 3.73 Å) and 12 Te at 3.74 to 3.81 Å", "Cu1": "1 Se at 2.53 Å, 3 Te (1 at 2.58, 1 at 2.59 and 1 at 2.66 Å), 3 Cu (1 at 2.72, 1 at 2.73 and 1 at 2.75 Å) and 1 Ba at 3.66 Å [CuSeTe₃ tetrahedron, angles 107 to 113°]", "Cu2": "1 Se at 2.42 Å, 3 Te (1 at 2.56, 1 at 2.61 and 1 at 2.63 Å), 1 Cu at 2.73 Å and 1 Ba at 3.60 Å [CuSeTe₃ tetrahedron, angles 102 to 113°]", "Cu3": "1 Se at 2.38 Å, 3 Te (1 at 2.61, 1 at 2.65 and 1 at 2.66 Å), 2 Cu at 2.72 and 2.75 Å and 1 Ba at 3.73 Å [CuSeTe₃ tetrahedron, angles 105 to 112°; 1 more Cu at 3.66 Å]", "Te1": "4 Cu at 2.66 Å, 1 Te at 2.82 Å and 2 Ba at 3.76 Å", "Te2": "2 Cu at 2.56 Å (148° apart), 1 Te at 2.82 Å and 2 Ba at 3.74 Å", "Te3 and Te4": "3 Cu at 2.58 to 2.65 Å, 1 Te at 2.84 to 2.85 Å and 2 Ba at 3.76 to 3.81 Å", "Se": "6 Cu (2 at 2.38, 2 at 2.42 and 2 at 2.53 Å)"}, "lowest_mixture_of_other_formulas": [{"formula": "CuTe", "space_group": "C2/m", "share_of_atoms": 0.857, "formation_energy_eV_per_atom": -0.091, "structure_is_from": "our own calculations"}, {"formula": "BaSe", "space_group": "Fm-3m", "share_of_atoms": 0.143, "formation_energy_eV_per_atom": -2.389, "structure_is_from": "the Materials Project"}], "energy_above_that_mixture_meV_per_atom": 39}, "structure": {"cell": {"a": 6.948, "b": 6.969, "c": 7.043, "beta": 91.28}, "sites": [["Ba", "1a", 0, 0, 0], ["Cu", "2e", 0.2899, 0.309, 0.6973], ["Cu", "2e", 0.2947, 0.6999, 0.7098], ["Cu", "2e", 0.3144, 0.3052, 0.3118], ["Te", "1c", 0.5, 0.206, 0], ["Te", "1c", 0.5, 0.8009, 0], ["Te", "2e", 0.0104, 0.4987, 0.202], ["Te", "2e", 0.2043, 1.001, 0.5064], ["Se", "1d", 0.5, 0.523, 0.5]], "relaxed_in": "r²SCAN", "before_relaxation": {"source": "a calculated one from the Materials Project", "space_group": "P2", "cell": {"a": 6.973, "b": 7, "c": 7.07, "beta": 91.18}, "sites": [["Ba", "1a", 0, 0, 0], ["Cu", "2e", 0.2914, 0.3014, 0.6992], ["Cu", "2e", 0.2999, 0.7015, 0.7043], ["Cu", "2e", 0.3057, 0.3044, 0.3063], ["Te", "1c", 0.5, 0.2005, 0], ["Te", "1c", 0.5, 0.7984, 0], ["Te", "2e", 0.0051, 0.4985, 0.2014], ["Te", "2e", 0.2033, 0.9979, 0.5014], ["Se", "1d", 0.5, 0.5127, 0.5]]}}, "notes_on_the_results": {"notes": ["The states at the Fermi level are averaged over about 0.1 eV. Its bands overlap so little that this average may be what gives it most of them, so they and the Sommerfeld coefficient are only rough.", "Through its 12 Te, Ba shares faces with 6 Cu, edges with 6 Ba, and corners with 18 Cu. Through its 3 Te and 1 Se, Cu1 shares a face with 1 Ba, edges with 3 Cu, and corners with 3 Ba and 6 Cu (Cu–Se/Te–Cu 108 to 174°). Through its 3 Te and 1 Se, Cu2 shares a face with 1 Ba, an edge with 1 Cu, and corners with 3 Ba and 8 Cu (Cu–Se/Te–Cu 108 to 174°). Through its 3 Te and 1 Se, Cu3 shares a face with 1 Ba, edges with 2 Cu, and corners with 3 Ba and 8 Cu (Cu–Se/Te–Cu 101 to 150°).", "The CuTe in the mixture lies 12 meV per atom below a measured form, which is in space group Pmmn (COD 1526237).", "No lower state came from starting with parallel spins.", "It has no gap, as the valence and conduction bands overlap, by at least 0.04 eV.", "With spin–orbit coupling it has no gap, as the valence and conduction bands overlap by at least 0.04 eV. Without it there is none, as they overlap by at least 0.04 eV. The two overlaps come from different k-points, so a change in them needn't all be the coupling's."]}, "run_times": {"relaxation_and_ground_state": ["The learned potential PET-MAD, first guess at the structure, which DFT may not use (14 atoms): 15 s on 4 vCPUs (AMD EPYC).", "r²SCAN single point, 2 runs (14 atoms): 36 s (96 k-points, light settings) and 38 s (36 k-points, spin-polarised) on 4 vCPUs (AMD EPYC).", "r²SCAN single point, 4 runs (14 atoms): from 16 s (128 k-points) to 31 s (250 k-points) on 16 vCPUs (AMD EPYC), summing to 90 s.", "r²SCAN relaxation (14 atoms, 126 k-points, 7 steps): 27 s on 16 vCPUs (AMD EPYC).", "r²SCAN single point with band energies, 3 runs (14 atoms, 128 k-points): from 25 s (bands at 33 k-points) to 60 s (bands at 213 k-points) on 16 vCPUs (AMD EPYC), summing to 1.8 min.", "r²SCAN single point with density of states (14 atoms, 54 k-points, 432-point k-mesh for the density of states): 29 s on 16 vCPUs (AMD EPYC).", "r²SCAN+SOC single point with density of states (14 atoms, 54 k-points, 432-point k-mesh for the density of states): 1.9 min on 16 vCPUs (AMD EPYC).", "r²SCAN+SOC single point with band energies (14 atoms, 54 k-points, bands at 14 k-points): 42 s on 16 vCPUs (AMD EPYC).", "Together these used 1.9 vCPU-hours."]}}